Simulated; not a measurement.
{"formula": "Zn8Se7S", "space_group": "F-43m", "property": "surface energy and band edges", "of": {"face": "(1 1 0)", "terminations": ["Zn4Se3S, with Zn4Se4 at 1.99 Å beneath it as cut", "Zn4Se4, with Zn4Se3S at 1.99 Å beneath it as cut"]}, "method": {"name": "r²SCAN on a slab, with HSE06 for the band edges that are marked so", "program": "dft", "known_error": "In our tests on ten faces, ionisation energies were on average 0.4 eV off in HSE06 and 0.8 in r²SCAN, and up to 1.1 and 1.7 too low (MgO), and seven faces' affinities 0.3 and 0.4 eV off on average, and up to 0.9 and 1.2; the surface energy is untested."}, "notes": ["The cut breaks 7.8 Zn–Se (2.44 to 2.46 Å) and 1.1 Zn–S (2.37 Å) bonds per nm², for the two new faces together.", "The slab's two sides differ, so its energy and stress are their means, and any pair of numbers is in the order of the terminations.", "The slab is bare and stoichiometric. A learned potential (PET-OMat) chose its cut and starting positions, from which r²SCAN relaxed it, with its middle held. A reconstruction may have been missed.", "The remaining notes are on the crystal's structure and ground state.", "The gap in r²SCAN is typically 20 to 30% too narrow, by our tests."], "structure": {"cell": {"a": 11.264}, "sites": [["Zn", "16e", 0.1252, 0.1252, 0.1252], ["Zn", "16e", 0.6216, 0.6216, 0.6216], ["Se", "4a", 0, 0, 0], ["Se", "24g", 0.5006, 0.25, 0.25], ["S", "4b", 0.5, 0.5, 0.5]], "relaxed_in": "r²SCAN", "starting_structure": "an ordered model of a disordered alloy, made by putting other elements into a structure from the Materials Project or the Crystallography Open Database and relaxing it with the learned potential PET-OMat", "slab": {"atoms": 80, "thickness_A": 19.9, "surface_cell": {"a": 7.96, "b": 11.26, "gamma": 90.0}}}, "values": {"mean_surface_energy_J_per_m2": 0.43, "ionisation_energy_eV": [5.95, 5.99], "electron_affinity_eV": [4.04, 4.08], "ionisation_energy_hse06_eV": [6.3, 6.35], "electron_affinity_hse06_eV": [3.83, 3.87], "mean_tensile_surface_stress_averaged_over_directions_N_per_m": 0.3, "outer_atoms_move_out_from_slab_middle_A": [{"Se": 0.19, "S": -0.02, "Zn": -0.47}, {"Zn": -0.49, "Se": 0.17}]}, "ground_state": {"method": "r²SCAN", "program": "dft", "energy_above_hull_meV_per_atom": 5, "magnetic_order": "none"}, "run_times": {"this_property": ["The learned potential PET-OMat, first guess at the structure, which DFT may not use (16 atoms): 8 s on 4 vCPUs (AMD EPYC).", "The learned potential PET-OMat, screening and relaxations of candidate slabs, 3 runs (at most 128 atoms): from 64 s (1 face) to 1.8 min (7 faces) on 16 vCPUs, summing to 4.0 min.", "r²SCAN single point, 12 runs: from 17 s (32 atoms, 9 k-points, cell with vacuum) to 8.1 min (96 atoms, 28 k-points, cell with vacuum) on 16 vCPUs (AMD EPYC), summing to 25 min.", "r²SCAN single point, 4 runs: from 25 s (16 atoms, 45 k-points) to 52 s (16 atoms, 90 k-points) on 4 vCPUs (AMD EPYC), summing to 2.4 min.", "r²SCAN relaxation in a fixed cell, 4 runs (cell with vacuum, 4 steps): from 21 s (32 atoms, 9 k-points) to 91 s (80 atoms, 6 k-points) on 16 vCPUs (AMD EPYC), summing to 3.3 min.", "r²SCAN single point with band energies, 2 runs (cell with vacuum): 68 s (48 atoms, 9 k-points, bands at 16 k-points) and 2.9 min (80 atoms, 6 k-points, bands at 14 k-points) on 16 vCPUs (AMD EPYC).", "r²SCAN single point with band energies (16 atoms, 3×3×3 k-mesh, bands at 1 k-point): 10 s on 4 vCPUs (AMD EPYC).", "HSE06 single point (16 atoms, 3×3×3 k-mesh): 21 s on 16 vCPUs (AMD EPYC).", "HSE06 single point, 2 runs (4 k-points, cell with vacuum): 13 min (32 atoms) and 38 min (48 atoms) on 16 vCPUs (AMD EPYC).", "Together these used 24 vCPU-hours.", "These runs were for 4 cuts of its faces together."]}}